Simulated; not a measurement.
{"formula": "PSI", "space_group": "P2_12_12_1", "property": "refractive index and optical absorption", "method": {"name": "r²SCAN+rVV10 by independent particles, moved to HSE06's gap, without excitons, local fields, phonons or spin–orbit coupling", "program": "dft", "known_error": "In our tests on 54 crystals with direct gaps over 1.2 eV, it missed the refractive index measured below the gap by 3% on average, while Abbe numbers were about a quarter too high, and absorption near the edge was often only half the measured."}, "notes": ["Local fields would lower the index and the absorption most for light polarised perpendicular to its chains. If p, d or f levels of I form a band edge, spin–orbit coupling mixes them, which can brighten a weak or forbidden transition, though not one that parity forbids.", "The onsets share the error of HSE06's gap. In our tests on 150 semiconductors to which it gave 1 to 4 eV, HSE06 missed the measured gap by 0.3 eV on average, and was up to about 1 eV too narrow in ionic ones.", "Coordinates of k are in the reciprocal axes of the conventional cell.", "The remaining notes are on the crystal's structure and ground state.", "The gap in r²SCAN+rVV10 is typically 20 to 30% too narrow, by our tests.", "With spin–orbit coupling a gap in r²SCAN+rVV10 is usually too narrow, so it needn't be nearer the real one than the gap without."], "caution": "Some of these results are doubtful; see the notes after them.", "values": {"refractive_index_at_long_wavelengths": 2.49, "electronic_permittivity": 6.21, "refractive_index_at_589_nm": 2.7, "refractive_index_at_589_nm_by_polarisation": {"along a": 2.67, "along b": 3.03, "along c": 2.37}, "birefringence_at_long_wavelengths": 0.493, "birefringence_at_589_nm": 0.658, "abbe_number": 8.2, "onset_of_direct_absorption_at_1_per_μm_eV": 2.93, "onset_above_band_gap_eV": 0.01, "onset_of_direct_absorption_at_10_per_μm_eV": 3.19, "direct_absorption_at_589_nm_per_μm": 0, "efficiency_of_an_ideal_solar_cell_0.5_μm_thick_by_direct_absorption_percent": 5.3}, "structure": {"cell": {"a": 4.501, "b": 9.148, "c": 8.469}, "sites": [["P", "4a", 0.0645, 0.1466, 0.0983], ["S", "4a", 0.2268, 0.1946, 0.8664], ["I", "4a", 0.2017, 0.4179, 0.4839]], "relaxed_in": "r²SCAN+rVV10", "starting_structure": "a calculated one from the Alexandria database"}, "ground_state": {"method": "r²SCAN+rVV10", "program": "dft", "energy_above_hull_meV_per_atom": 6, "magnetic_order": "none"}, "notes_on_the_results": {"notes": ["Every transition is moved up by 0.65 eV, which makes the least direct gap 2.93 eV, as in HSE06. That is also its band gap, to within 0.02 eV.", "The transition across r²SCAN+rVV10's least direct gap, at the zone-boundary point k = (0, 0, 0.5), is weak: its Kane energy 2|p|²/m is 0.46 eV, as a mean over polarisations (0.08 along a, 0.12 along b and 1.2 along c). Several states lie at each end, and the Kane energy is summed over those at one end. The first transition at that point whose mean Kane energy is 1 eV or more lies 0.80 eV higher.", "The polarisations' onsets lie close together: their spread, from where one reaches 1 per μm to where all do, is 0.05 eV.", "Up to 10 eV, the mean ε₂, smoothed by 0.1 eV, has peaks of 8.9 at 4.0 eV and 7.2 at 8.8 eV.", "Sunlight (AM1.5G) offers 2.3 mA/cm² above the band gap of 2.92 eV, of which a film 500 nm thick on a mirror, with no reflection at its front, absorbs 2.2. With only the radiative loss of a perfect absorber with that gap, a film's efficiency would be 5.3%.", "Spin–orbit coupling, which is left out, narrows the least direct gap by 0.16 eV, and may move the onsets by as much."]}, "run_times": {"this_property": ["HSE06 single point with band energies (12 atoms, 45 k-points, bands at 9 k-points): 27 s on 16 vCPUs (Intel Xeon).", "r²SCAN+rVV10 single point with independent-particle optics (12 atoms, 54 k-points, 118 bands, k·p interpolation between the k-points): 95 s on 4 vCPUs (Intel Xeon).", "r²SCAN+rVV10 single point with independent-particle optics (12 atoms, 54 k-points, 1 k-point for the optics, 23 empty bands): 59 s on 4 vCPUs (Intel Xeon).", "Together these used 17 vCPU-minutes."]}}